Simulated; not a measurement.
{"formula": "Sc3Cu4Ge2Si2", "space_group": "Immm", "property": "phonon-limited electrical resistivity", "method": {"name": "Harmonic phonons and their coupling to the electrons by linear response in r²SCAN, without spin–orbit coupling, and then the Boltzmann equation, whose result our own script scales to the converged plasma energy", "program": "dft", "known_error": "In our tests it gave 0.35 to 1.6 times the measured resistivities of 37 compounds, and typically 0.85 times."}, "notes": ["The mesh of phonons stands for a supercell 12 Å wide. The electrons' smearing of 0.4 eV, with which the phonons were calculated, can hide a weak charge-density wave. For the sums over the Fermi surface, the phonons and their coupling were interpolated onto a much denser mesh.", "The resistivity that is given without an axis is the inverse of the conductivity's mean over directions, the mean free path is a mean too, and the plasma energy a root mean square.", "In our tests on 20 superconductors, λ in r²SCAN was typically 1.5 times the value inferred from experiment."], "caution": "Some of these results are doubtful; see the notes after them.", "values": {"resistivity_300K_microohm_cm": 16, "resistivity_by_axis_300K_microohm_cm": {"a": 12, "b": 15, "c": 28}, "resistivity_rise_300K_percent_per_K": 0.38, "resistivity_77K_microohm_cm": 2.0, "resistivity_of_8nm_wire_along_best_of_three_axes_300K_microohm_cm": 35, "current_weighted_mean_free_path_300K_nm": 20, "drude_lifetime_300K_fs": 31, "electronic_thermal_conductivity_by_wiedemann_franz_300K_W_per_m_K": 46, "plasma_energy_eV": 3.2, "plasma_energy_by_axis_eV": {"a": 3.7, "b": 3.2, "c": 2.4}, "root_mean_square_fermi_speed_1e6_m_per_s": 0.59, "states_of_both_spins_at_fermi_level_per_eV_per_atom": 0.17, "electron_phonon_coupling_lambda": 0.13, "transport_electron_phonon_coupling": 0.14, "phonon_energy_below_which_half_of_the_transport_coupling_lies_meV": 22, "phonon_energy_below_which_half_of_the_resistivity_at_77K_lies_meV": 17}, "structure": {"cell": {"a": 3.954, "b": 6.444, "c": 13.167}, "sites": [["Sc", "2a", 0, 0, 0], ["Sc", "4j", 0.5, 0, 0.3726], ["Cu", "8l", 0, 0.3061, 0.3232], ["Ge", "4h", 0, 0.1948, 0.5], ["Si", "4i", 0, 0, 0.2166]], "relaxed_in": "r²SCAN", "starting_structure": "a calculated one from the Open Quantum Materials Database"}, "ground_state": {"method": "r²SCAN", "program": "dft", "energy_above_hull_meV_per_atom": 0, "magnetic_order": "none"}, "notes_on_the_results": {"notes": ["The density of states is averaged over much less than 0.1 eV, and a mean over that range differs from it.", "In μΩ cm, the resistivity is 1207 times the transport coupling, λ_tr, over the square of the plasma energy in eV, times 0.93 for how fully 300 K excites the phonons, and times 1.02 for the rest: the current favours the states that scatter least, and the bands change within kT of the Fermi level. The rise with temperature and the value at 77 K are by Ziman's formula, which at 77 K lay 10 to 80% above the full Boltzmann equation in our tests.", "The wire is a square one along a, the best of three directions at right angles, whose walls scatter every electron diffusely. Wires in other directions may differ: in our two tests on cubic metals, they gave up to 7% more in NiAl, and about twice as much in ReO₃.", "The mean free path isn't scaled to the converged plasma energy, and its convergence with the mesh for the Fermi surface wasn't checked. With an eighth of the points on the mesh for the Fermi surface, the resistivity comes out within 1%, and the wire's differs by under 1%. The full mesh's density of states is within 3% of the converged one. The phonons' own mesh wasn't refined. The phonons were calculated directly at none of the wavevectors that would double the primitive cell, so an instability there could be missed."]}, "run_times": {"this_property": ["r²SCAN single point, 2 runs (11 atoms): 10 s (72 k-points) and 44 s (540 k-points) on 4 vCPUs (Intel Xeon).", "r²SCAN relaxation (11 atoms, 240 k-points, 3 steps): 14 s on 16 vCPUs (Intel Xeon).", "r²SCAN DFPT electron–phonon coupling with its ground state, Boltzmann resistivity and Eliashberg equations (11 atoms, 243 k-points, 9-point q-mesh, 4,608-point fine k- and q-mesh): 60 min on 60 vCPUs (Intel Xeon).", "Together these used 60 vCPU-hours."]}}